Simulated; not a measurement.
{"formula": "Cs3K3CoF8", "space_group": "C2/m", "property": "effective masses", "method": {"name": "r²SCAN+U without spin–orbit coupling or phonons, as the bare bands' conductivity masses, averaged over each edge's carriers at 300 K", "program": "The DFT code and BoltzTraP2 26.3.1"}, "notes": ["A carrier's mass is the harmonic mean over directions.", "The distance to the next band is the least at one k-point, among the states within 0.1 eV of the edge.", "A density-of-states mass is that of one band with both spins which would hold as many carriers.", "The moments are held in their order, which a real crystal may have lost at 300 K. Another order, even of nearly the same energy, can halve or double a heavy mass.", "Values are capped at 50 mₑ. A heavier mass is only rough, and the interpolation's noise can make it far too light.", "These masses can depend strongly on the U, and with the same U two codes differed by a quarter in one of our tests. Real carriers in such a crystal may hop as small polarons, which are left out.", "Coordinates of k are in the reciprocal axes of the conventional cell.", "The remaining notes are on the crystal's structure and ground state.", "In our tests on five chlorides and bromides, the gap in r²SCAN with a U was up to 1.5 eV too narrow. We have tested no fluoride, whose gap may be several eV too narrow.", "r²SCAN+U can choose the wrong magnetic order, or give one to a crystal that really has none.", "With a U, an order of the d orbitals can distort a crystal far more than it really does."], "caution": "Some of these results are doubtful; see the notes after them.", "values": {"electron_mass_mₑ": 0.67, "electron_masses_by_direction_mₑ": {"along a": 0.59, "along b": 0.6, "normal to the ab plane": 0.89}, "electron_density_of_states_mass_mₑ": 0.48, "effective_density_of_conduction_states_at_300_K_per_cm3": 8.2e+18, "conduction_bottom_at": "Γ", "distance_to_the_next_conduction_band_of_its_spin_eV": 0.63, "distance_to_the_conduction_bottom_of_the_other_spin_eV": 0.04, "hole_mass_mₑ": "over 50", "hole_masses_by_direction_mₑ": {"at 22° from the normal to the ab plane": "over 50", "along b": "over 50", "along [10−1]": "over 50"}, "hole_density_of_states_mass_mₑ": 15, "effective_density_of_valence_states_at_300_K_per_cm3": 1.4e+21, "valence_top_at": "zone-boundary point k = (1, 0, 0)", "distance_to_the_next_valence_band_of_its_spin_eV": 0.03, "distance_to_the_valence_top_of_the_other_spin_eV": 0.93}, "structure": {"cell": {"a": 13.165, "b": 7.63, "c": 7.948, "beta": 123.35}, "sites": [["Cs", "2a", 0, 0, 0], ["Cs", "4e", 0.25, 0.25, 0], ["K", "2d", 0, 0.5, 0.5], ["K", "4f", 0.25, 0.25, 0.5], ["Co", "2c", 0, 0, 0.5], ["F", "4i", 0.1909, 0, 0.6763], ["F", "4i", 0.2621, 0, 0.2869], ["F", "8j", 0.0073, 0.1993, 0.3242]], "relaxed_in": "r²SCAN+U (U = 2.3 eV on Co)", "starting_structure": "a calculated one from the Alexandria database"}, "ground_state": {"method": "r²SCAN+U", "program": "dft", "energy_above_hull_meV_per_atom": 57, "magnetic_order": "ferromagnetic", "kind_of_order_is_decided_in_this_method": false}, "notes_on_the_results": {"notes": ["Holes, whose edge lies at the zone-boundary point k = (1, 0, 0): 63 mₑ at 22° from the normal to the ab plane, 140 along b and 320 along [10−1], with a harmonic mean of 120. Their density-of-states mass, that of one band with both spins which would hold as many carriers as all their valleys do, is 14.9 mₑ. At the edge's own wavevector, the next band of its spin lies 0.08 eV lower. Among the states within 0.1 eV of the edge, that vertical distance falls to about 0.03 eV. The other spin's edge lies about 0.93 eV lower.", "HSE06 puts the valence top at zone-boundary point k = (0.5, 0.5, −0.5), so the holes' masses may differ from these.", "The remaining notes are on the crystal's structure and ground state.", "The crystal's structure is within 0.1 Å of space group R-3m.", "The crystal's relaxation began in space group R-3m with 15 atoms in the primitive cell, and didn't keep that symmetry.", "The magnetic order is undecided, since the lowest states are too close to rank with confidence. The spins lie 7.6 Å or more apart and hardly couple, so they would be paramagnetic at all but the lowest temperatures."], "on_the_method": {"known_error": "We have no test on magnets or on bands as narrow as its holes', whose masses depend strongly on the functional and the U, and whose real carriers often hop as small polarons."}}, "run_times": {"this_property": ["r²SCAN+U single point with band energies, 5 runs (15 atoms, 128 k-points, spin-polarised): from 31 s (bands at 134 k-points) to 3.8 min (bands at 320 k-points) on 16 vCPUs (Intel Xeon), summing to 6.9 min.", "BoltzTraP2, band interpolation and Boltzmann transport (15 atoms, 4 bands, 275 irreducible k-points): 5 s on 4 vCPUs (AMD EPYC).", "Together these used 1.8 vCPU-hours."]}}